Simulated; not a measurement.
{"formula": "Ag2ZnF4", "space_group": "Pbam", "property": "band gap under pressure", "method": {"name": "r²SCAN, from cells of slightly less and more volume with the shape and atoms relaxed, at 0 K", "program": "dft", "known_error": "In our tests of r²SCAN on nine mostly stiff crystals without moments, the gap's dE/d ln V was on average 1.0 eV from the measured one and its dE/dP 7 meV per GPa, though a soft crystal's error per GPa can be many times that."}, "notes": ["The remaining notes are on the crystal's structure and ground state.", "r²SCAN puts Cu's and Ag's filled d levels too high, so such a compound's gap is typically 1 to 2 eV too narrow, and can close."], "caution": "Some of these results are doubtful; see the notes after them.", "structure": {"cell": {"a": 6.201, "b": 9.509, "c": 3.115}, "sites": [["Ag", "4g", 0.0485, 0.343, 0], ["Zn", "2b", 0, 0, 0.5], ["F", "4g", 0.1947, 0.0622, 0], ["F", "4h", 0.15, 0.8157, 0.5]], "relaxed_in": "r²SCAN", "starting_structure": "a calculated one from the Open Quantum Materials Database"}, "values": {"gap_slope_with_pressure_meV_per_GPa": -4.0, "gap_slope_with_log_volume_eV": 0.24, "least_direct_gap_slope_with_log_volume_eV": -0.48, "hydrostatic_bulk_modulus_GPa": 58.8}, "ground_state": {"method": "r²SCAN", "program": "dft", "energy_above_hull_meV_per_atom": 0, "band_gap_eV": 1.27, "magnetic_order": "none"}, "notes_on_the_results": {"notes": ["With 2% less and more volume (steps of 0.02 in ln V), and the shape and atoms relaxed, the pressure changes by +1.32 and −1.03 GPa, which is a bulk modulus of 58.8 GPa. Each 1% of volume changes a by −0.14%, b by 0.81% and c by 0.33%.", "The r²SCAN gap changes by −7 meV when squeezed and by +3 meV when stretched, so dE/d ln V is 0.24 eV and dE/dP is −4.0 meV per GPa. The two sides differ, so that slope is rough.", "The least direct gap changes by +9 meV when squeezed and by −11 meV when stretched, so its dE/d ln V is −0.48 eV and its dE/dP is 8.3 meV per GPa.", "A slope of under 1 eV in the volume is within the method's error, so even its sign is unsure."]}, "run_times": {"this_property": ["r²SCAN relaxation in a fixed cell, 8 runs (14 atoms, 216 k-points): from 10 s (1 step) to 20 s (4 steps) on 16 vCPUs (AMD EPYC), summing to 1.9 min.", "r²SCAN single point with band energies (14 atoms, 48 k-points, bands at 61 k-points): 17 s on 4 vCPUs (AMD EPYC).", "r²SCAN single point with band energies, 2 runs (14 atoms, 48 k-points, bands at 87 k-points): 7 to 9 s each on 16 vCPUs (AMD EPYC).", "Together these used 36 vCPU-minutes."]}}